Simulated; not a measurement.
{"formula": "NiAl2O4", "space_group": "Imma", "property": "Raman spectrum", "method": {"name": "harmonic modes at Γ, from force constants by displacements in r²SCAN+U", "program": "The DFT code, with our own scripts for the modes and their symmetries", "known_error": "In our tests on 11 magnets with a gap, ten of them with a U, half of 62 measured Raman lines were met within 1.2%, and nine in ten within 3.8%."}, "notes": ["Only a few kinds of bond are examined in naming a mode's motion, so it may also stretch others.", "Scattering by magnons is left out.", "Wavevectors q are in the reciprocal axes of the conventional cell.", "The remaining notes are on the crystal's structure and ground state.", "In our tests on oxides of divalent Mn or Ni, the gap in r²SCAN with a U was mostly too narrow, by up to 1.8 eV.", "r²SCAN+U can choose the wrong magnetic order, or give one to a crystal that really has none."], "caution": "Some of these results are doubtful; see the notes after them.", "structure": {"cell": {"a": 5.693, "b": 5.859, "c": 7.938}, "sites": [["Ni", "4e", 0, 0.25, 0.634], ["Al", "4a", 0, 0, 0], ["Al", "4c", 0.25, 0.25, 0.25], ["O", "8h", 0, 0.0357, 0.2382], ["O", "8i", 0.2213, 0.25, 0.0096]], "relaxed_in": "r²SCAN+U (U = 2.4 eV on Ni)", "starting_structure": "a calculated one from the Materials Project"}, "values": {"lines_allowed_by_symmetry": 15, "strongest_line_cm-1": null, "strongest_line_percent_of_area": null, "strongest_line_efficiency_1e-9_per_cm_per_sr": null, "total_efficiency_1e-9_per_cm_per_sr": null, "lines": [{"frequency_cm-1": 194, "symmetry": "Ag", "kinetic_energy_and_motion": "Ni 93%"}, {"frequency_cm-1": 208, "symmetry": "B3g", "kinetic_energy_and_motion": "Ni 91%"}, {"frequency_cm-1": 211, "symmetry": "B2g", "kinetic_energy_and_motion": "Ni 91%"}, {"frequency_cm-1": 349, "symmetry": "B3g", "kinetic_energy_and_motion": "O 100%"}, {"frequency_cm-1": 355, "symmetry": "B2g", "kinetic_energy_and_motion": "O 100%"}, {"frequency_cm-1": 358, "symmetry": "B1g", "kinetic_energy_and_motion": "O 100%"}, {"frequency_cm-1": 401, "symmetry": "B1g", "kinetic_energy_and_motion": "O 100%"}, {"frequency_cm-1": 423, "symmetry": "Ag", "kinetic_energy_and_motion": "O 100%"}, {"frequency_cm-1": 508, "symmetry": "Ag", "kinetic_energy_and_motion": "O 94%"}, {"frequency_cm-1": 511, "symmetry": "B3g", "kinetic_energy_and_motion": "O 92%; stretches Ni–O and Al–O"}, {"frequency_cm-1": 525, "symmetry": "B2g", "kinetic_energy_and_motion": "O 92%; stretches Ni–O and Al–O"}, {"frequency_cm-1": 588, "symmetry": "B3g", "kinetic_energy_and_motion": "O 99%"}, {"frequency_cm-1": 658, "symmetry": "B2g", "kinetic_energy_and_motion": "O 98%"}, {"frequency_cm-1": 665, "symmetry": "Ag", "kinetic_energy_and_motion": "O 99%"}, {"frequency_cm-1": 781, "symmetry": "Ag", "kinetic_energy_and_motion": "O 100%; stretches Ni–O and Al–O"}], "optical_modes_by_where_symmetry_allows_them": {"Raman": "5Ag + 2B1g + 4B2g + 4B3g", "infrared": "8B1u + 6B2u + 6B3u", "neither Raman nor infrared": "4Au"}}, "ground_state": {"method": "r²SCAN+U", "program": "dft", "energy_above_hull_meV_per_atom": 61, "magnetic_order": "antiferromagnetic"}, "notes_on_the_results": {"notes": ["The lines' areas aren't calculated. The DFT code gives a magnet's only in a GGA, and in PBEsol without a U this one has no gap, or almost none.", "Its harmonic spectrum, by frozen waves, has a mode of 125i cm⁻¹ at the zone-boundary point q = (0, 0, 1), so the crystal may distort at 0 K, and all of this is for the undistorted structure.", "The remaining notes are on the crystal's structure and ground state.", "The crystal's relaxation began in space group Fd-3m with 14 atoms in the primitive cell, and didn't keep that symmetry.", "The crystal lies 61 meV per atom above another structure of this formula, one from OQMD in space group P4_122."]}, "run_times": {"this_property": ["r²SCAN+U finite-difference Γ-point phonons with their ground state (28 atoms, 72 k-points, spin-polarised): 31 min on 16 vCPUs (AMD EPYC).", "PBEsol single point (28 atoms, 36 k-points, spin-polarised): 27 s on 4 vCPUs (AMD EPYC).", "Together these used 8.4 vCPU-hours."]}}